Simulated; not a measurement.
{"formula": "CrZn6", "space_group": "Fm-3m", "property": "magnetic moments under pressure", "method": {"name": "r²SCAN, from cells of slightly less and more volume with the shape and atoms relaxed, at 0 K", "program": "dft", "known_error": "In our tests of r²SCAN on three strongly magnetic metals, the net moment's fall with pressure was within 12% of the measured one in two of them, but three times too small in YFe₂, and in 29 crystals whose d ln m/d ln V was 1 or more, another meta-GGA found no magnetic order in half, and typically differed by a factor of two in the rest."}, "notes": ["The remaining notes are on the crystal's structure and ground state.", "r²SCAN puts the magnetic metals Cr, Fe and Co too low in energy beside many of their compounds, so one that has been made can seem unstable, most of all where that element is among its competing phases.", "r²SCAN can give a metal moments that are too large, or that the real one lacks, and can choose the wrong order."], "caution": "The crystal's structure or ground state is in some doubt; see the notes after the results.", "values": {"log_moment_slope_with_log_volume": 1.37, "hydrostatic_bulk_modulus_GPa": 83.3}, "structure": {"cell": {"a": 7.535}, "sites": [["Cr", "4a", 0, 0, 0], ["Zn", "24d", 0, 0.25, 0.25]], "relaxed_in": "r²SCAN", "starting_structure": "a guess, made by putting other elements into another crystal's structure, and relaxing or resizing it with learned potentials"}, "ground_state": {"method": "r²SCAN", "program": "dft", "energy_above_hull_meV_per_atom": 62, "magnetic_order": "antiferromagnetic"}, "notes_on_the_results": {"notes": ["With 2% less and more volume (steps of 0.02 in ln V), and the shape and atoms relaxed, in the same magnetic order, the pressure changes by +1.75 and −1.58 GPa, which is a bulk modulus of 83.3 GPa.", "The integral of the spin density's size, which is 0.54 μB per atom, changes by −2.83% when squeezed and by +2.67% when stretched, so d ln m/d ln V is 1.37.", "The remaining notes are on the crystal's structure and ground state.", "In its magnetic order, a distortion strains the crystal by up to 0.3%, which is averaged out in the structure that is given."]}, "run_times": {"this_property": ["r²SCAN relaxation in a fixed cell, 7 runs (14 atoms, 400 k-points, spin-polarised, 1 step): 13 to 29 s each on 16 vCPUs, summing to 2.0 min."]}}